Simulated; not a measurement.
{"material": "GaS on SbI₃", "family": "stacked monolayers of unlike semiconductors", "design": {"first": "SbI3", "second": "GaS"}, "what": "The band offsets of one monolayer on another. The barrier for an electron is the second sheet's conduction edge less the first's, and for a hole the first's valence edge less the second's. Where a sheet's two faces are of different elements, the one named last faces the other sheet. A polar sheet's free structure may be given either way up. No sheet's stability was tested. Structures are Cartesian, in Å.", "method": "Each free sheet is relaxed in r²SCAN+rVV10 within its structure type, after a rough relaxation in PBEsol. Its band edges against the vacuum are HSE06's, with r²SCAN's shift by spin–orbit coupling. A slightly strained common cell, relaxed in r²SCAN+rVV10, adds the dipole that joining makes. It stands for a twisted or incommensurate stack, on which the spacing and binding depend. The sheets' mixing of states and screening of each other are left out, as are excitons, and an alloy is one ordered cell. All is in VASP, without spin polarisation.", "check_against_measurements": {"summary": "No barrier for electrons was scored against a measurement in this family. Five between dichalcogenides of Mo, W or Pt were missed by 0.07 eV on average (Baranowski 2017, Li 2021, Catanzaro 2023, Zhao 2024, Zhang 2025). The one that was found for another sheet, from MoS₂ into BN, is converted from two measurements for holes that disagree (Xing 2020, Huberich 2026), and the calculation is 1.3 eV under their mean. The barrier for holes failed its check, mostly through doubtful measurements that it missed by up to 2.8 eV, as from WSe₂ into SnS₂ (Zribi 2019). It was 0.4 to 0.5 eV too small into BN from three dichalcogenides (Ulstrup 2019, Sushko 2020, Magorrian 2022), and 0.4 too large from MoSe₂ into PbI₂ (Xiao 2020). From WS₂ into GaS it is 0.97 eV, against 0.58 for stoichiometric GaS and 0.92 for a sulphur-poor film (Lu 2021). The least change below is a guess from those misses. No binding energy was checked.", "properties": {"barrier for electrons": {"bar": "unchecked", "least_change_taken_as_resolved": "0.6 eV"}}, "failed": {"barrier for holes": "an error in a change of 1.12 eV, against a bar of 0.35 and 1.07 for predicting no change, mostly through three doubtful measurements among nine"}}, "caution": "Some of these results are doubtful; see the notes after them.", "first": {"name": "SbI3", "formula": "SbI3", "structure_type": "a honeycomb of octahedra, like BiI₃", "edges_against_the_facing_vacuum_eV": {"r2SCAN": {"valence": -6.303, "conduction": -3.848}, "HSE06": {"valence": -6.57, "conduction": -3.783}, "HSE06_with_spin_orbit_shift": {"valence": -6.431, "conduction": -4.015}}, "edges_in_this_cell's_zone": ["0.33 Å⁻¹ from Γ", "Γ"], "gap_eV": 2.416, "least_direct_gap_eV": 2.592, "vacuum_rise_from_far_to_facing_side_eV": 0.0, "before_relaxing": {"symbols": ["I", "I", "I", "Sb", "I", "I", "Sb", "I"], "cell": [[7.034205, 0.0, 0.0], [-3.517102, 6.0918, 0.0], [0.0, 0.0, 17.204883]], "positions": [[1.172367, 2.0306, 7.0], [2.344735, 0.0, 10.204883], [4.68947, -0.0, 7.0], [0.0, 4.0612, 8.602441], [2.344735, 4.0612, 10.204883], [-2.344735, 4.0612, 7.0], [3.517102, 2.0306, 8.602441], [-1.172367, 2.0306, 10.204883]]}, "relaxed": {"symbols": ["I", "I", "I", "Sb", "I", "I", "Sb", "I"], "cell": [[7.439989, 0.0, 0.0], [-3.719994, 6.443219, 0.0], [0.0, 0.0, 17.555142]], "positions": [[1.267696, 2.195714, 7.0], [2.535392, 0.0, 10.555142], [4.904597, 0.0, 7.0], [0.0, 4.295479, 8.777571], [2.452298, 4.247505, 10.555142], [-2.452298, 4.247505, 7.0], [3.719994, 2.14774, 8.777571], [-1.267696, 2.195714, 10.555142]]}}, "second": {"name": "GaS", "formula": "GaS", "structure_type": "like GaSe, with pairs of bonded cations", "edges_against_the_facing_vacuum_eV": {"r2SCAN": {"valence": -6.477, "conduction": -3.628}, "HSE06": {"valence": -6.811, "conduction": -3.51}, "HSE06_with_spin_orbit_shift": {"valence": -6.807, "conduction": -3.509}}, "edges_in_this_cell's_zone": ["0.34 Å⁻¹ from Γ", "M"], "gap_eV": 3.297, "least_direct_gap_eV": 3.82, "vacuum_rise_from_far_to_facing_side_eV": 0.0, "before_relaxing": {"symbols": ["S", "Ga", "Ga", "S"], "cell": [[3.4958, 0.0, 0.0], [-1.7479, 3.027452, 0.0], [0.0, 0.0, 18.517846]], "positions": [[0.0, 2.018301, 7.0], [0.0, 0.0, 8.038923], [0.0, 0.0, 10.478923], [0.0, 2.018301, 11.517846]]}, "relaxed": {"symbols": ["S", "Ga", "Ga", "S"], "cell": [[3.574396, 0.0, 0.0], [-1.787198, 3.095518, 0.0], [0.0, 0.0, 18.595889]], "positions": [[-0.0, 2.063679, 7.0], [-0.0, 0.0, 8.078039], [-0.0, 0.0, 10.51785], [-0.0, 2.063679, 11.595889]]}}, "alignment": "type I, with both carriers lowest in SbI₃", "barriers_from_first_into_second_eV": {"electron": 0.51, "hole": 0.371}, "stack": {"principal_strains": [[0.0, 0.0], [-0.0, -0.0]], "spacing_A": 3.624, "rigid_binding_meV_per_A2": 10.53, "rise_of_second_sheet_by_the_dipole_eV": 0.004, "before_relaxing": {"symbols": ["I", "I", "I", "Sb", "I", "I", "Sb", "I", "I", "I", "I", "Sb", "I", "I", "Sb", "I", "I", "I", "I", "Sb", "I", "I", "Sb", "I", "S", "Ga", "Ga", "S", "S", "Ga", "Ga", "S", "S", "Ga", "Ga", "S", "S", "Ga", "Ga", "S", "S", "Ga", "Ga", "S", "S", "Ga", "Ga", "S", "S", "Ga", "Ga", "S", "S", "Ga", "Ga", "S", "S", "Ga", "Ga", "S", "S", "Ga", "Ga", "S", "S", "Ga", "Ga", "S", "S", "Ga", "Ga", "S", "S", "Ga", "Ga", "S"], "cell": [[12.887053, 0.0, 0.0], [-6.443527, 11.160516, 0.0], [0.0, 0.0, 25.688031]], "positions": [[2.195819, 6.172588, 7.0], [0.0, 4.904831, 10.555142], [0.0, 2.535513, 7.0], [4.295684, 7.440344, 8.777571], [4.247708, 4.987929, 10.555142], [4.247708, 9.892759, 7.0], [2.147843, 3.720173, 8.777571], [2.195819, 8.708101, 10.555142], [-4.247708, 9.89276, 7.0], [6.443527, 8.625003, 10.555142], [6.443527, 6.255685, 7.0], [4.295684, 0.0, 8.777571], [-2.195819, 8.708101, 10.555142], [4.247708, 2.452415, 7.0], [-4.295684, 7.440345, 8.777571], [2.195819, 1.267757, 10.555142], [8.639346, 2.452416, 7.0], [6.443527, 1.184659, 10.555142], [0.0, 9.975857, 7.0], [-2.147843, 3.720172, 8.777571], [10.691234, 1.267757, 10.555142], [-2.195819, 6.172587, 7.0], [8.591369, 1e-06, 8.777571], [8.639346, 4.987929, 10.555142], [9.231806, 1.314668, 18.688031], [10.718774, 2.745504, 17.609992], [10.718774, 2.745504, 15.170181], [9.231806, 1.314668, 14.092142], [6.753526, 3.890172, 18.688031], [8.240494, 5.321007, 17.609992], [8.240494, 5.321007, 15.170181], [6.753526, 3.890172, 14.092142], [5.762215, 0.456167, 18.688031], [7.249183, 1.887002, 17.609992], [7.249183, 1.887002, 15.170181], [5.762215, 0.456167, 14.092142], [4.275247, 6.465675, 18.688031], [5.762215, 7.896511, 17.609992], [5.762215, 7.896511, 15.170181], [4.275247, 6.465675, 14.092142], [3.283935, 3.031671, 18.688031], [4.770903, 4.462506, 17.609992], [4.770903, 4.462506, 15.170181], [3.283935, 3.031671, 14.092142], [-4.150903, 10.758182, 18.688031], [3.779591, 1.028501, 17.609992], [3.779591, 1.028501, 15.170181], [-4.150903, 10.758182, 14.092142], [1.796967, 9.041179, 18.688031], [3.283935, 10.472015, 17.609992], [3.283935, 10.472015, 15.170181], [1.796967, 9.041179, 14.092142], [0.805656, 5.607174, 18.688031], [2.292624, 7.03801, 17.609992], [2.292624, 7.03801, 15.170181], [0.805656, 5.607174, 14.092142], [-0.185656, 2.173169, 18.688031], [1.301312, 3.604005, 17.609992], [1.301312, 3.604005, 15.170181], [-0.185656, 2.173169, 14.092142], [5.266559, 9.89968, 18.688031], [0.31, 0.17, 17.609992], [0.31, 0.17, 15.170181], [5.266559, 9.89968, 14.092142], [-1.672624, 8.182678, 18.688031], [-0.185656, 9.613514, 17.609992], [-0.185656, 9.613514, 15.170181], [-1.672624, 8.182678, 14.092142], [10.223118, 4.748673, 18.688031], [-1.176968, 6.179509, 17.609992], [-1.176968, 6.179509, 15.170181], [10.223118, 4.748673, 14.092142], [7.744838, 7.324177, 18.688031], [-3.655247, 8.755012, 17.609992], [-3.655247, 8.755012, 15.170181], [7.744838, 7.324177, 14.092142]]}, "relaxed": {"symbols": ["I", "I", "I", "Sb", "I", "I", "Sb", "I", "I", "I", "I", "Sb", "I", "I", "Sb", "I", "I", "I", "I", "Sb", "I", "I", "Sb", "I", "S", "Ga", "Ga", "S", "S", "Ga", "Ga", "S", "S", "Ga", "Ga", "S", "S", "Ga", "Ga", "S", "S", "Ga", "Ga", "S", "S", "Ga", "Ga", "S", "S", "Ga", "Ga", "S", "S", "Ga", "Ga", "S", "S", "Ga", "Ga", "S", "S", "Ga", "Ga", "S", "S", "Ga", "Ga", "S", "S", "Ga", "Ga", "S", "S", "Ga", "Ga", "S"], "cell": [[12.887053, 0.0, 0.0], [-6.443527, 11.160516, 0.0], [0.0, 0.0, 25.773272]], "positions": [[2.19629, 6.173137, 7.000738], [-0.006268, 4.901022, 10.557134], [-0.000731, 2.535649, 7.00085], [4.293495, 7.441858, 8.776493], [4.246413, 4.982869, 10.558608], [4.248347, 9.891738, 7.000571], [2.150196, 3.717814, 8.777797], [2.201912, 8.703637, 10.547787], [-4.246942, 9.893831, 7.001222], [6.443223, 8.625351, 10.560448], [6.445275, 6.255168, 7.0], [4.294456, -0.002692, 8.776176], [-2.199307, 8.713228, 10.552656], [4.246642, 2.454091, 7.000698], [-4.298381, 7.439325, 8.777587], [2.19462, 1.268894, 10.561395], [8.638219, 2.45039, 7.000297], [6.450375, 1.188638, 10.55037], [-0.000632, 9.976073, 7.001308], [10.74265, 3.721159, 8.778404], [10.696655, 1.267767, 10.556848], [-2.195384, 6.171887, 7.000944], [8.591834, 0.003341, 8.775489], [8.634687, 4.990104, 10.558612], [9.23126, 1.314774, 18.772225], [10.718586, 2.745584, 17.693271], [10.718863, 2.745825, 15.256496], [9.225462, 1.314863, 14.180404], [6.752815, 3.890501, 18.771213], [8.241218, 5.31908, 17.693538], [8.242079, 5.31955, 15.255471], [6.751648, 3.889583, 14.172523], [5.762384, 0.457265, 18.773272], [7.245814, 1.887601, 17.694101], [7.245576, 1.887754, 15.258285], [5.758257, 0.453134, 14.186499], [4.276478, 6.465733, 18.771038], [5.764396, 7.897666, 17.693564], [5.764783, 7.897555, 15.255917], [4.276386, 6.471498, 14.179572], [3.282556, 3.031168, 18.772288], [4.768278, 4.461258, 17.693802], [4.767367, 4.461339, 15.2556], [3.28336, 3.03146, 14.175136], [-4.151521, 10.756205, 18.772002], [3.778393, 1.025567, 17.694461], [3.776934, 1.025543, 15.256952], [-4.15182, 10.752474, 14.176265], [1.796738, 9.042139, 18.773152], [3.282809, 10.473959, 17.694304], [3.283161, 10.476192, 15.258646], [1.792398, 9.044429, 14.192735], [0.806425, 5.606739, 18.772559], [2.29366, 7.040964, 17.694781], [2.295146, 7.040585, 15.260642], [0.81079, 5.611211, 14.18364], [-0.185245, 2.174504, 18.771335], [1.30098, 3.60391, 17.692933], [1.301874, 3.602296, 15.256334], [-0.185122, 2.174023, 14.173148], [5.267161, 9.899589, 18.771146], [0.310388, 0.169748, 17.693479], [0.310213, 0.170171, 15.256198], [5.265064, 9.901786, 14.175775], [-1.673002, 8.182954, 18.77319], [-0.185914, 9.614655, 17.695761], [-0.186585, 9.615041, 15.262961], [-1.668833, 8.179144, 14.189203], [-2.663695, 4.750018, 18.771672], [-1.174296, 6.180664, 17.694373], [-1.173906, 6.178521, 15.260663], [-2.659613, 4.748863, 14.178852], [7.745568, 7.323564, 18.771897], [-3.652909, 8.752427, 17.693902], [-3.654836, 8.751655, 15.257461], [7.747816, 7.321397, 14.175699]]}}, "notes_on_the_results": {"warnings": ["One barrier is too near zero for this method to settle the type of alignment."]}, "run_times": ["r²SCAN+rVV10 relaxation of a free sheet in VASP, on 5×5 k-points (8 atoms): 1,264 s on 16 vCPUs (Intel Xeon).", "r²SCAN and HSE06 bands of a free sheet in VASP, on 6×6 k-points (8 atoms): 118 s on 60 vCPUs (AMD EPYC).", "r²SCAN bands of a free sheet with spin–orbit coupling in VASP, on 6×6 k-points (8 atoms): 300 s on 60 vCPUs (Intel Xeon).", "r²SCAN+rVV10 relaxation of a free sheet in VASP, on 9×9 k-points (4 atoms): 364 s on 16 vCPUs (AMD EPYC).", "r²SCAN and HSE06 bands of a free sheet in VASP, on 18×18 k-points (4 atoms): 616 s on 16 vCPUs (AMD EPYC).", "r²SCAN bands of a free sheet with spin–orbit coupling in VASP, on 36×36 k-points (4 atoms): 1,015 s on 16 vCPUs (AMD EPYC).", "r²SCAN+rVV10 search for the stack's spacing in VASP, on 2×2 k-points (76 atoms): 1,917 s on 60 vCPUs (AMD EPYC).", "r²SCAN+rVV10 relaxation of the stack in VASP, on 2×2 k-points (76 atoms): 1,464 s on 60 vCPUs (AMD EPYC).", "r²SCAN+rVV10 energy and dipole of the stack in VASP, on 2×2 k-points (76 atoms): 1,004 s on 60 vCPUs (AMD EPYC).", "r²SCAN+rVV10 energy and dipole of the stack's lower sheet in VASP, on 2×2 k-points (24 atoms): 293 s on 60 vCPUs (AMD EPYC).", "r²SCAN+rVV10 energy and dipole of the stack's upper sheet in VASP, on 2×2 k-points (52 atoms): 1,093 s on 60 vCPUs (AMD EPYC)."]}